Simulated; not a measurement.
{"series": "the step X–Y + H₂ → X–H + H–Y (X and Y are the bond's own atoms), at the bonds of one interface in a stack of amorphous Al₂O₃ on amorphous InGaZnO₄, at interface 2, amorphous InGaZnO₄ over amorphous Al₂O₃", "what_changes": "the bond", "about": "These values are gathered from the members' own records, and the series may have further members that aren't given here. A pair of members is compared in the methods that have both. The methods disagree on it if two put it in opposite orders, each by more than any stated margin, and it's otherwise too close to tell if one is within that margin. Signs are counted likewise. A percentage is null where the mean size is within the margin. Agreement between methods doesn't show that they're right.", "quantities": [{"quantity": "the barrier from the start, in eV", "methods_and_checks": ["Plane-wave PAW DFT, with waves that fade out about a cutoff of 510 eV and end at 561, the one k-point (¼, ¼, ¼) and 0.01 eV of Gaussian smearing. A learned potential proposed each route, and r²SCAN and HSE06 each relaxed its ends and its elastic band, unless a member's note says otherwise. The other hybrids are single points on HSE06's path, and the other functionals on r²SCAN's. Each member has its own lowest route, so the partner atoms can differ, as well as what the series changes. A route has a start and an end. Each is this route's own local minimum, with the reactants or the products side by side, and their lowest form can lie well under it. Against 10 measured activation energies of H₂'s reaction with dangling bonds and of the H's loss, with zero-point terms, HSE06 was 0.35 eV off on average (16% of their size). That missed our marks, but beat predicting no change between like cases. The others' mean misses were: HISS 0.36 eV (17%), r²SCAN 0.39 eV (18%). At the Si and Ge of a channel, its barriers counted from H₂ in the gas were on average 0.33 eV too low (21%), and its energies to free an H atom 0.48 eV too high (18%). Some of the measured barriers count from H₂ dissolved in the oxide, which could move that first error by 0.1 eV (6%) either way. Those are all in Si, SiGe, SiC or SiO₂, and no other material's, passivant's or step's energy was checked."], "members": [{"member": "one of the stack's own Al–O bonds, at Al155–O99, 0.8 Å into the amorphous Al₂O₃ from interface 2, amorphous InGaZnO₄ over amorphous Al₂O₃", "note": "In HSE06 the end lies under 0.03 eV below the top, and so is hardly a minimum. In r²SCAN the program warned that the band's barrier is doubtful. In r²SCAN no point of the path is higher than its end, which stands for the top. The two paths differ in whether In37–O218 and Al187–O249 change, so some of the functionals' spread may come from that.", "HSE06": 0.57, "HISS": 0.69, "r²SCAN": 0.56, "r²SCAN+rVV10": 0.56, "RPBE": 0.48}, {"member": "one of the stack's own Ga–O bonds, at Ga5–O96, 1.1 Å into the amorphous InGaZnO₄ from interface 2, amorphous InGaZnO₄ over amorphous Al₂O₃", "note": "In HSE06 and r²SCAN an atom over 5 Å away moves by over 0.4 Å between the ends, so the energies may include a change in the stack itself. In r²SCAN no part of the molecule ends on the bond's own Ga5. The two paths differ in whether In22–O65, Zn58–O121 and Ga5–H271 change, so some of the functionals' spread may come from that.", "HSE06": 0.57, "HISS": 0.54, "r²SCAN": 0.6, "r²SCAN+rVV10": 0.61, "RPBE": 0.68}, {"member": "one of the stack's own In–O bonds, at In22–O77, 3.3 Å into the amorphous InGaZnO₄ from interface 2, amorphous InGaZnO₄ over amorphous Al₂O₃", "note": "In HSE06 and r²SCAN an atom over 5 Å away moves by over 0.4 Å between the ends, so the energies may include a change in the stack itself. In r²SCAN another route's end, with the products placed otherwise, lies 0.25 eV under this one's, so the barrier from there is that much higher. The two paths differ in whether In38–O138 and In37–O72 change, so some of the functionals' spread may come from that.", "HSE06": 0.95, "HISS": 1.05, "r²SCAN": 1.01, "r²SCAN+rVV10": 1.0, "RPBE": 1.01}], "agreement": {"margin": 0.05, "all methods": {"on_each_member's_sign": {"agree": 3, "disagree": 0}, "on_each_pair's_order": {"agree": 2, "disagree": 1}}, "HISS against HSE06": {"on_each_member's_sign": {"agree": 3, "disagree": 0}, "on_each_pair's_order": {"agree": 2, "disagree": 0, "too_close_to_tell": 1}, "mean_difference": 0.0633, "mean_absolute_difference_as_percent_of_the_mean_size": 12.0, "mean_absolute_difference_in_changes_between_members_as_percent_of_their_mean_size": 39.5}, "r²SCAN against HSE06": {"on_each_member's_sign": {"agree": 3, "disagree": 0}, "on_each_pair's_order": {"agree": 2, "disagree": 0, "too_close_to_tell": 1}, "mean_difference": 0.0267, "mean_absolute_difference_as_percent_of_the_mean_size": 4.8, "mean_absolute_difference_in_changes_between_members_as_percent_of_their_mean_size": 18.4}, "r²SCAN+rVV10 against HSE06": {"on_each_member's_sign": {"agree": 3, "disagree": 0}, "on_each_pair's_order": {"agree": 2, "disagree": 0, "too_close_to_tell": 1}, "mean_difference": 0.0267, "mean_absolute_difference_as_percent_of_the_mean_size": 4.8, "mean_absolute_difference_in_changes_between_members_as_percent_of_their_mean_size": 15.8}, "RPBE against HSE06": {"on_each_member's_sign": {"agree": 3, "disagree": 0}, "on_each_pair's_order": {"agree": 2, "disagree": 0, "too_close_to_tell": 1}, "mean_difference": 0.0267, "mean_absolute_difference_as_percent_of_the_mean_size": 12.4, "mean_absolute_difference_in_changes_between_members_as_percent_of_their_mean_size": 52.6}}}, {"quantity": "the reverse barrier, in eV", "methods_and_checks": ["Plane-wave PAW DFT, with waves that fade out about a cutoff of 510 eV and end at 561, the one k-point (¼, ¼, ¼) and 0.01 eV of Gaussian smearing. A learned potential proposed each route, and r²SCAN and HSE06 each relaxed its ends and its elastic band, unless a member's note says otherwise. The other hybrids are single points on HSE06's path, and the other functionals on r²SCAN's. Each member has its own lowest route, so the partner atoms can differ, as well as what the series changes. A route has a start and an end. Each is this route's own local minimum, with the reactants or the products side by side, and their lowest form can lie well under it. Against 10 measured activation energies of H₂'s reaction with dangling bonds and of the H's loss, with zero-point terms, HSE06 was 0.35 eV off on average (16% of their size). That missed our marks, but beat predicting no change between like cases. The others' mean misses were: HISS 0.36 eV (17%), r²SCAN 0.39 eV (18%). At the Si and Ge of a channel, its barriers counted from H₂ in the gas were on average 0.33 eV too low (21%), and its energies to free an H atom 0.48 eV too high (18%). Some of the measured barriers count from H₂ dissolved in the oxide, which could move that first error by 0.1 eV (6%) either way. Those are all in Si, SiGe, SiC or SiO₂, and no other material's, passivant's or step's energy was checked."], "members": [{"member": "one of the stack's own Al–O bonds, at Al155–O99, 0.8 Å into the amorphous Al₂O₃ from interface 2, amorphous InGaZnO₄ over amorphous Al₂O₃", "note": "In HSE06 the end lies under 0.03 eV below the top, and so is hardly a minimum. In r²SCAN the program warned that the band's barrier is doubtful. In r²SCAN no point of the path is higher than its end, which stands for the top. The two paths differ in whether In37–O218 and Al187–O249 change, so some of the functionals' spread may come from that.", "HSE06": 0.03, "HISS": 0.03, "r²SCAN": 0.0, "r²SCAN+rVV10": 0.0, "RPBE": 0.0}, {"member": "one of the stack's own Ga–O bonds, at Ga5–O96, 1.1 Å into the amorphous InGaZnO₄ from interface 2, amorphous InGaZnO₄ over amorphous Al₂O₃", "note": "In HSE06 and r²SCAN an atom over 5 Å away moves by over 0.4 Å between the ends, so the energies may include a change in the stack itself. In r²SCAN no part of the molecule ends on the bond's own Ga5. The two paths differ in whether In22–O65, Zn58–O121 and Ga5–H271 change, so some of the functionals' spread may come from that.", "HSE06": 0.2, "HISS": 0.28, "r²SCAN": 0.12, "r²SCAN+rVV10": 0.11, "RPBE": 0.01}, {"member": "one of the stack's own In–O bonds, at In22–O77, 3.3 Å into the amorphous InGaZnO₄ from interface 2, amorphous InGaZnO₄ over amorphous Al₂O₃", "note": "In HSE06 and r²SCAN an atom over 5 Å away moves by over 0.4 Å between the ends, so the energies may include a change in the stack itself. In r²SCAN another route's end, with the products placed otherwise, lies 0.25 eV under this one's, so the barrier from there is that much higher. The two paths differ in whether In38–O138 and In37–O72 change, so some of the functionals' spread may come from that.", "HSE06": 0.29, "HISS": 0.34, "r²SCAN": 0.21, "r²SCAN+rVV10": 0.19, "RPBE": 0.11}], "agreement": {"margin": 0.05, "all methods": {"on_each_member's_sign": {"agree": 1, "disagree": 0, "too_close_to_tell": 2}, "on_each_pair's_order": {"agree": 2, "disagree": 0, "too_close_to_tell": 1}}, "HISS against HSE06": {"on_each_member's_sign": {"agree": 2, "disagree": 0, "too_close_to_tell": 1}, "on_each_pair's_order": {"agree": 3, "disagree": 0}, "mean_difference": 0.0433, "mean_absolute_difference_as_percent_of_the_mean_size": 25.0, "mean_absolute_difference_in_changes_between_members_as_percent_of_their_mean_size": 30.8}, "r²SCAN against HSE06": {"on_each_member's_sign": {"agree": 2, "disagree": 0, "too_close_to_tell": 1}, "on_each_pair's_order": {"agree": 3, "disagree": 0}, "mean_difference": -0.0633, "mean_absolute_difference_as_percent_of_the_mean_size": 36.5, "mean_absolute_difference_in_changes_between_members_as_percent_of_their_mean_size": 19.2}, "r²SCAN+rVV10 against HSE06": {"on_each_member's_sign": {"agree": 2, "disagree": 0, "too_close_to_tell": 1}, "on_each_pair's_order": {"agree": 3, "disagree": 0}, "mean_difference": -0.0733, "mean_absolute_difference_as_percent_of_the_mean_size": 42.3, "mean_absolute_difference_in_changes_between_members_as_percent_of_their_mean_size": 26.9}, "RPBE against HSE06": {"on_each_member's_sign": {"agree": 1, "disagree": 0, "too_close_to_tell": 2}, "on_each_pair's_order": {"agree": 2, "disagree": 0, "too_close_to_tell": 1}, "mean_difference": -0.133, "mean_absolute_difference_as_percent_of_the_mean_size": 76.9, "mean_absolute_difference_in_changes_between_members_as_percent_of_their_mean_size": 61.5}}}, {"quantity": "the reaction energy, in eV", "methods_and_checks": ["Plane-wave PAW DFT, with waves that fade out about a cutoff of 510 eV and end at 561, the one k-point (¼, ¼, ¼) and 0.01 eV of Gaussian smearing. A learned potential proposed each route, and r²SCAN and HSE06 each relaxed its ends and its elastic band, unless a member's note says otherwise. The other hybrids are single points on HSE06's path, and the other functionals on r²SCAN's. Each member has its own lowest route, so the partner atoms can differ, as well as what the series changes. A route has a start and an end. Each is this route's own local minimum, with the reactants or the products side by side, and their lowest form can lie well under it. Against 10 measured activation energies of H₂'s reaction with dangling bonds and of the H's loss, with zero-point terms, HSE06 was 0.35 eV off on average (16% of their size). That missed our marks, but beat predicting no change between like cases. The others' mean misses were: HISS 0.36 eV (17%), r²SCAN 0.39 eV (18%). At the Si and Ge of a channel, its barriers counted from H₂ in the gas were on average 0.33 eV too low (21%), and its energies to free an H atom 0.48 eV too high (18%). Some of the measured barriers count from H₂ dissolved in the oxide, which could move that first error by 0.1 eV (6%) either way. Those are all in Si, SiGe, SiC or SiO₂, and no other material's, passivant's or step's energy was checked."], "members": [{"member": "one of the stack's own Al–O bonds, at Al155–O99, 0.8 Å into the amorphous Al₂O₃ from interface 2, amorphous InGaZnO₄ over amorphous Al₂O₃", "note": "In HSE06 the end lies under 0.03 eV below the top, and so is hardly a minimum. In r²SCAN the program warned that the band's barrier is doubtful. In r²SCAN no point of the path is higher than its end, which stands for the top. The two paths differ in whether In37–O218 and Al187–O249 change, so some of the functionals' spread may come from that.", "HSE06": 0.54, "HISS": 0.66, "r²SCAN": 0.56, "r²SCAN+rVV10": 0.56, "RPBE": 0.48}, {"member": "one of the stack's own Ga–O bonds, at Ga5–O96, 1.1 Å into the amorphous InGaZnO₄ from interface 2, amorphous InGaZnO₄ over amorphous Al₂O₃", "note": "In HSE06 and r²SCAN an atom over 5 Å away moves by over 0.4 Å between the ends, so the energies may include a change in the stack itself. In r²SCAN no part of the molecule ends on the bond's own Ga5. The two paths differ in whether In22–O65, Zn58–O121 and Ga5–H271 change, so some of the functionals' spread may come from that.", "HSE06": 0.37, "HISS": 0.26, "r²SCAN": 0.49, "r²SCAN+rVV10": 0.5, "RPBE": 0.67}, {"member": "one of the stack's own In–O bonds, at In22–O77, 3.3 Å into the amorphous InGaZnO₄ from interface 2, amorphous InGaZnO₄ over amorphous Al₂O₃", "note": "In HSE06 and r²SCAN an atom over 5 Å away moves by over 0.4 Å between the ends, so the energies may include a change in the stack itself. In r²SCAN another route's end, with the products placed otherwise, lies 0.25 eV under this one's, so the barrier from there is that much higher. The two paths differ in whether In38–O138 and In37–O72 change, so some of the functionals' spread may come from that.", "HSE06": 0.66, "HISS": 0.71, "r²SCAN": 0.8, "r²SCAN+rVV10": 0.81, "RPBE": 0.9}], "agreement": {"margin": 0.05, "all methods": {"on_each_member's_sign": {"agree": 3, "disagree": 0}, "on_each_pair's_order": {"agree": 1, "disagree": 1, "too_close_to_tell": 1}}, "HISS against HSE06": {"on_each_member's_sign": {"agree": 3, "disagree": 0}, "on_each_pair's_order": {"agree": 2, "disagree": 0, "too_close_to_tell": 1}, "mean_difference": 0.02, "mean_absolute_difference_as_percent_of_the_mean_size": 17.8, "mean_absolute_difference_in_changes_between_members_as_percent_of_their_mean_size": 79.3}, "r²SCAN against HSE06": {"on_each_member's_sign": {"agree": 3, "disagree": 0}, "on_each_pair's_order": {"agree": 3, "disagree": 0}, "mean_difference": 0.0933, "mean_absolute_difference_as_percent_of_the_mean_size": 17.8, "mean_absolute_difference_in_changes_between_members_as_percent_of_their_mean_size": 41.4}, "r²SCAN+rVV10 against HSE06": {"on_each_member's_sign": {"agree": 3, "disagree": 0}, "on_each_pair's_order": {"agree": 3, "disagree": 0}, "mean_difference": 0.1, "mean_absolute_difference_as_percent_of_the_mean_size": 19.1, "mean_absolute_difference_in_changes_between_members_as_percent_of_their_mean_size": 44.8}, "RPBE against HSE06": {"on_each_member's_sign": {"agree": 3, "disagree": 0}, "on_each_pair's_order": {"agree": 2, "disagree": 1}, "mean_difference": 0.16, "mean_absolute_difference_as_percent_of_the_mean_size": 38.2, "mean_absolute_difference_in_changes_between_members_as_percent_of_their_mean_size": 124.1}}}, {"quantity": "the top's height over the separated reactants, with the site neutral, any molecule in the gas and any carrier at the band edge of amorphous InGaZnO₄, in eV", "methods_and_checks": ["Plane-wave PAW DFT, with waves that fade out about a cutoff of 510 eV and end at 561, the one k-point (¼, ¼, ¼) and 0.01 eV of Gaussian smearing. A learned potential proposed each route, and r²SCAN and HSE06 each relaxed its ends and its elastic band, unless a member's note says otherwise. The other hybrids are single points on HSE06's path, and the other functionals on r²SCAN's. Each member has its own lowest route, so the partner atoms can differ, as well as what the series changes. A route has a start and an end. Each is this route's own local minimum, with the reactants or the products side by side, and their lowest form can lie well under it. Against 10 measured activation energies of H₂'s reaction with dangling bonds and of the H's loss, with zero-point terms, HSE06 was 0.35 eV off on average (16% of their size). That missed our marks, but beat predicting no change between like cases. The others' mean misses were: HISS 0.36 eV (17%), r²SCAN 0.39 eV (18%). At the Si and Ge of a channel, its barriers counted from H₂ in the gas were on average 0.33 eV too low (21%), and its energies to free an H atom 0.48 eV too high (18%). Some of the measured barriers count from H₂ dissolved in the oxide, which could move that first error by 0.1 eV (6%) either way. Those are all in Si, SiGe, SiC or SiO₂, and no other material's, passivant's or step's energy was checked."], "members": [{"member": "one of the stack's own Al–O bonds, at Al155–O99, 0.8 Å into the amorphous Al₂O₃ from interface 2, amorphous InGaZnO₄ over amorphous Al₂O₃", "note": "In HSE06 the end lies under 0.03 eV below the top, and so is hardly a minimum. In r²SCAN the program warned that the band's barrier is doubtful. In r²SCAN no point of the path is higher than its end, which stands for the top. The two paths differ in whether In37–O218 and Al187–O249 change, so some of the functionals' spread may come from that.", "HSE06": 1.34, "HISS": 1.39, "r²SCAN": 1.25, "r²SCAN+rVV10": 1.13, "RPBE": 1.69}, {"member": "one of the stack's own Ga–O bonds, at Ga5–O96, 1.1 Å into the amorphous InGaZnO₄ from interface 2, amorphous InGaZnO₄ over amorphous Al₂O₃", "note": "In HSE06 and r²SCAN an atom over 5 Å away moves by over 0.4 Å between the ends, so the energies may include a change in the stack itself. In r²SCAN no part of the molecule ends on the bond's own Ga5. The two paths differ in whether In22–O65, Zn58–O121 and Ga5–H271 change, so some of the functionals' spread may come from that.", "HSE06": 1.96, "HISS": 1.92, "r²SCAN": 1.92, "r²SCAN+rVV10": 1.81, "RPBE": 2.43}, {"member": "one of the stack's own In–O bonds, at In22–O77, 3.3 Å into the amorphous InGaZnO₄ from interface 2, amorphous InGaZnO₄ over amorphous Al₂O₃", "note": "In HSE06 and r²SCAN an atom over 5 Å away moves by over 0.4 Å between the ends, so the energies may include a change in the stack itself. In r²SCAN another route's end, with the products placed otherwise, lies 0.25 eV under this one's, so the barrier from there is that much higher. The two paths differ in whether In38–O138 and In37–O72 change, so some of the functionals' spread may come from that.", "HSE06": 1.32, "HISS": 1.36, "r²SCAN": 1.27, "r²SCAN+rVV10": 1.13, "RPBE": 1.68}], "agreement": {"margin": 0.05, "all methods": {"on_each_member's_sign": {"agree": 3, "disagree": 0}, "on_each_pair's_order": {"agree": 2, "disagree": 0, "too_close_to_tell": 1}}, "HISS against HSE06": {"on_each_member's_sign": {"agree": 3, "disagree": 0}, "on_each_pair's_order": {"agree": 2, "disagree": 0, "too_close_to_tell": 1}, "mean_difference": 0.0167, "mean_absolute_difference_as_percent_of_the_mean_size": 2.8, "mean_absolute_difference_in_changes_between_members_as_percent_of_their_mean_size": 14.1}, "r²SCAN against HSE06": {"on_each_member's_sign": {"agree": 3, "disagree": 0}, "on_each_pair's_order": {"agree": 2, "disagree": 0, "too_close_to_tell": 1}, "mean_difference": -0.06, "mean_absolute_difference_as_percent_of_the_mean_size": 3.9, "mean_absolute_difference_in_changes_between_members_as_percent_of_their_mean_size": 7.8}, "r²SCAN+rVV10 against HSE06": {"on_each_member's_sign": {"agree": 3, "disagree": 0}, "on_each_pair's_order": {"agree": 2, "disagree": 0, "too_close_to_tell": 1}, "mean_difference": -0.183, "mean_absolute_difference_as_percent_of_the_mean_size": 11.9, "mean_absolute_difference_in_changes_between_members_as_percent_of_their_mean_size": 9.4}, "RPBE against HSE06": {"on_each_member's_sign": {"agree": 3, "disagree": 0}, "on_each_pair's_order": {"agree": 2, "disagree": 0, "too_close_to_tell": 1}, "mean_difference": 0.393, "mean_absolute_difference_as_percent_of_the_mean_size": 25.5, "mean_absolute_difference_in_changes_between_members_as_percent_of_their_mean_size": 18.8}}}]}